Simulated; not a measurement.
{"formula": "RhPt6Ag", "space_group": "P4/mmm", "property": "band gap", "method": {"name": "HSE06, without phonons or spin–orbit coupling", "program": "dft", "known_error": "In our tests HSE06 closed several narrow gaps, of up to 0.3 eV, and an optical one of 0.75 eV. A zero can also be false where the real crystal has a lower symmetry."}, "notes": ["The remaining notes are on the crystal's structure and ground state.", "The magnetic orders were compared without spin–orbit coupling, which is strong on Rh, and can change which is lowest.", "r²SCAN can give a metal moments that are too large, or that the real one lacks, and can choose the wrong order."], "structure": {"cell": {"a": 3.947, "c": 7.872}, "sites": [["Rh", "1a", 0, 0, 0], ["Pt", "1c", 0.5, 0.5, 0], ["Pt", "1d", 0.5, 0.5, 0.5], ["Pt", "4i", 0, 0.5, 0.2446], ["Ag", "1b", 0, 0, 0.5]], "relaxed_in": "r²SCAN", "starting_structure": "a calculated one from the Alexandria database"}, "values": {"band_gap_eV": 0.0}, "ground_state": {"method": "r²SCAN", "program": "dft", "energy_above_hull_meV_per_atom": 24, "band_gap_eV": 0.0, "band_gap_with_spin_orbit_eV": 0.0, "magnetic_order": "ferromagnetic"}, "notes_on_the_results": {"notes": ["Neither spin has a gap at the Fermi level in HSE06."]}, "run_times": {"this_property": ["HSE06 single point with band energies (8 atoms, 128 k-points, bands at 6 k-points, spin-polarised): 38 s on 16 vCPUs (AMD EPYC).", "HSE06 single point (8 atoms, 128 k-points, spin-polarised): 26 s on 16 vCPUs (AMD EPYC).", "Together these used 17 vCPU-minutes."]}}